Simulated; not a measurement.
{"reaction": "Zr(NEtMe)4 → ZrH(NEtMe)3 + MeN=CHMe", "what": "β-Hydride elimination from NEtMe in tetrakis(ethylmethylamido)zirconium (TEMAZ), in the gas", "ligands": {"NEtMe": "ethylmethylamido"}, "about": "Each species is calculated as one uncharged molecule in vacuum, in its lowest form found, whatever its form in a real solid, liquid or vapour. Molecules are chosen to fill series, and some have never been made.", "series": ["β-Hydride elimination from NEtMe in M(NEtMe)4, in the gas", "β-Hydride elimination from X in ZrX4, in the gas", "β-Hydride elimination from NEtMe in Zr(NEtMe)Z3, in the gas"], "method": {"program": "The DFT code, in Gaussian basis sets, with all electrons and scalar relativity (X2C).", "structures": "Shapes, conformers and spins were searched with the learned potential OrbMol-v2. The lowest few of each spin were then relaxed in PBE0-D3(BJ), which also gave the harmonic vibrations. That used x2c-TZVPPall on C and H, and the energies' basis on other atoms.", "energies": "Single points on those structures, each with a search for lower electronic states, in x2c-TZVPPall (quadruple zeta from K on) with added diffuse functions, and with no counterpoise correction. Open shells are unrestricted, and so is a singlet where that lowers it. Each species has the spin that is lowest in ωB97M-V, which is the main method. ωB97M(2) is a double hybrid.", "thermal_terms": "An ideal gas at 1 bar, of rigid rotors with PBE0-D3(BJ)'s unscaled harmonic vibrations. The entropy of modes under about 100 cm⁻¹ is damped by Grimme's formula. Only one conformer counts, so entropies and free energies of floppy molecules are rough. All the methods share these terms, and the spin–orbit shift.", "charges_and_bond_orders": "Intrinsic charges and spin populations come from the DFT code's own form of intrinsic atomic orbitals, and bond orders are Wiberg–Mayer indices in similar orbitals.", "spin_orbit_coupling": "Its shift is that of self-consistent two-component PBE0, in a triple-zeta basis with spin–orbit core potentials on heavy atoms. A light degenerate radical has its first-order lowering instead, and a free F, Cl or Br atom has its hydride's shift plus that lowering (an atom's from the DFT code's built-in PBE atom)."}, "check_against_measurements": "This kind of step is unchecked, as the check had no such case. On 16 measured enthalpies of reductive elimination (of H2, CH4, SiH4 or a halogen, mostly from groups 13 and 14), ωB97M-V is off by a mean of 11 kJ/mol (3.7%), and passes the marks that were set beforehand.", "check_of_the_search": "Of 139 random reactions that were searched again, with 2.5 times the effort and other random starts, 0 of 263 species and 2 of 32 saddles came out over 4 kJ/mol lower. The largest fall in a barrier was 41 kJ/mol (13%). The reaction enthalpies moved by a mean of 0.1 kJ/mol (0.04%). That leaves out 1 whose repeat hadn't ended.", "products_less_reactants": {"enthalpy_at_298_K_kJ_per_mol": {"ωB97M-V": 161.1, "PBE0-D3(BJ)": 170.9, "r²SCAN-D4": 164.6, "ωB97M(2)": 164.1}, "agreement": "The 4 values agree on its sign. They span 10 kJ/mol, or 6% of ωB97M-V's.", "its_parts_kJ_per_mol": {"ωB97M-V electronic energy": 181.0, "spin–orbit shift": 0.0, "PBE0-D3(BJ) zero-point energy": -19.1, "heating to 298 K": -0.9}, "PBE0-D3(BJ)_entropy_at_298_K_J_per_mol_K": 165, "ωB97M-V_Gibbs_energy_at_1_bar_kJ_per_mol": {"298 K": 112, "500 K": 75, "700 K": 38}, "D3(BJ)_dispersion's_part_of_PBE0's_value_kJ_per_mol": 24.1}, "barrier": {"path": "One step, in the reactant's spin, in which a hydrogen moves from the ligand's β carbon to the centre, through a four-membered ring. No other mechanism was searched, and one may be faster.", "search": "It's the lowest found in 48 tries with the learned potential OrbMol-v2, refined in PBE0-D3(BJ). It was followed downhill to both sides in PBE0-D3(BJ) too.", "check_against_measurements": "This reaction counts as unchecked, as the check had too few cases like it. A check on 9 measured activation energies (of β-hydride elimination from alkyls of B, Al and Ga, and of the decay of SiH4, Si2H6 and GeH4) missed its marks, as only 5 gave a saddle in PBE0. With ωB97M-V added for such saddles, 9 of the same cases give one, and ωB97M-V is off by a mean of 10 kJ/mol (6.3%), and most on Si2H6, whose saddle lies under its products. Its changes between like molecules are 83% off, and too few are clear for a verdict.", "notes": ["In enthalpy the saddle lies below the separate products, so parting those takes more than this barrier."], "from_the_separate_reactants_to_the_saddle_without_tunnelling": {"enthalpy_at_298_K_kJ_per_mol": {"ωB97M-V": 151.3, "PBE0-D3(BJ)": 158.8, "r²SCAN-D4": 150.7, "ωB97M(2)": 153.2}, "agreement": "The 4 values agree on its sign. They span 8 kJ/mol, or 5% of ωB97M-V's.", "its_parts_kJ_per_mol": {"ωB97M-V electronic energy": 166.6, "spin–orbit shift": 0.0, "PBE0-D3(BJ) zero-point energy": -13.3, "heating to 298 K": -2.0}, "PBE0-D3(BJ)_entropy_at_298_K_J_per_mol_K": -16, "ωB97M-V_Gibbs_energy_at_1_bar_kJ_per_mol": {"298 K": 156, "500 K": 158, "700 K": 160}, "D3(BJ)_dispersion's_part_of_PBE0's_value_kJ_per_mol": -2.1}, "saddle_in_PBE0-D3(BJ)": {"imaginary_wavenumber_cm⁻¹": 137, "breaking": [{"bond": "C–H", "length_Å": 2.072, "order": 0.14}, {"bond": "Zr–N", "length_Å": 2.494, "order": 0.25}], "forming": [{"bond": "Zr–H", "length_Å": 1.954, "order": 0.58}], "moving_hydrogen's_intrinsic_charge_e": -0.35, "centre's_intrinsic_charge_e": 1.27, "atoms_Å": "Zr 0.000 0.000 0.000; C 0.367 -3.025 1.825; C -0.751 -2.145 2.339; N -0.886 -0.941 1.570; C -1.932 -0.066 2.032; H 0.464 -3.924 2.436; H 0.180 -3.333 0.794; H 1.321 -2.493 1.843; H -0.570 -1.894 3.397; H -1.699 -2.710 2.329; H -1.778 0.256 3.071; H -1.969 0.855 1.422; H -2.931 -0.522 1.966; C 3.556 -0.036 -2.097; C 2.960 -0.632 -0.829; N 1.558 -0.987 -0.938; C 1.371 -2.184 -1.728; H 3.032 0.882 -2.372; H 4.611 0.207 -1.950; H 3.493 -0.726 -2.941; H 3.541 -1.524 -0.547; H 3.076 0.082 -0.012; H 1.944 -3.026 -1.310; H 0.319 -2.468 -1.757; H 1.698 -2.063 -2.771; C 2.647 1.188 2.962; C 1.253 1.546 2.463; N 1.087 1.397 1.036; C 1.733 2.447 0.284; H 2.878 0.147 2.723; H 3.414 1.817 2.508; H 2.714 1.315 4.045; H 0.529 0.901 2.966; H 1.018 2.580 2.762; H 1.368 3.441 0.583; H 1.527 2.340 -0.785; H 2.825 2.447 0.400; C -0.676 0.483 -3.238; C -1.717 0.120 -2.234; N -1.677 -0.981 -1.565; C -2.912 -1.396 -0.925; H -0.556 1.563 -3.302; H 0.282 0.015 -3.016; H -1.018 0.115 -4.213; H -2.643 0.705 -2.276; H -0.957 1.471 -0.859; H -2.694 -1.946 -0.012; H -3.570 -0.551 -0.684; H -3.455 -2.066 -1.599"}}, "rates": {"method": "Transition-state theory for this one path, with no tunnelling or recrossing. It's capped where the step or its reverse would outrun the collisions of hard spheres 5 Å across. It's the forward rate alone, in the high-pressure limit, so a small molecule at a reactor's pressure can be far slower, and a surface far faster. The rates aren't checked against measurements, and an error of 10 kJ/mol changes one 8-fold at 300 °C. The methods share their entropies, whose error can be tenfold too, and isn't in the spread.", "200 °C": {"log10_of_the_rate_per_s": {"ωB97M-V": -4.4, "PBE0-D3(BJ)": -5.3, "r²SCAN-D4": -4.4, "ωB97M(2)": -4.6}, "spread_across_methods_in_powers_of_ten": 0.9, "in_ωB97M-V": {"set_by": "the saddle", "ΔH_kJ_per_mol": 151, "log10_of_the_prefactor_of_exp(−ΔH/RT)_per_s": 12.2}}, "300 °C": {"log10_of_the_rate_per_s": {"ωB97M-V": -1.4, "PBE0-D3(BJ)": -2.1, "r²SCAN-D4": -1.3, "ωB97M(2)": -1.6}, "spread_across_methods_in_powers_of_ten": 0.7, "in_ωB97M-V": {"set_by": "the saddle", "ΔH_kJ_per_mol": 151, "log10_of_the_prefactor_of_exp(−ΔH/RT)_per_s": 12.4}}, "400 °C": {"log10_of_the_rate_per_s": {"ωB97M-V": 0.8, "PBE0-D3(BJ)": 0.2, "r²SCAN-D4": 0.8, "ωB97M(2)": 0.6}, "spread_across_methods_in_powers_of_ten": 0.6, "in_ωB97M-V": {"set_by": "the saddle", "ΔH_kJ_per_mol": 151, "log10_of_the_prefactor_of_exp(−ΔH/RT)_per_s": 12.5}}}, "species": [{"species": "Zr(NEtMe)4", "name": "tetrakis(ethylmethylamido)zirconium (TEMAZ)", "formula": "C12H32N4Zr", "spin": "singlet", "starts_relaxed": {"by the learned potential": 52, "by DFT, until clearly higher": 2}, "in_PBE0-D3(BJ)": {"bonds_to_the_centre": [{"ligand": "NEtMe", "count": 3, "distances_Å": {"Zr–N": 2.064}, "bond_order": 0.93, "relaxed_force_constant_N_per_m": 265, "ligand's_intrinsic_charge_e": -0.35}, {"ligand": "NEtMe", "count": 1, "distances_Å": {"Zr–N": 2.049}, "bond_order": 0.95, "relaxed_force_constant_N_per_m": 270, "ligand's_intrinsic_charge_e": -0.33}], "angles_degrees": {"N–Zr–N": [107, 109, 110, 115]}, "centre's_charge_e": {"intrinsic": 1.38, "Bader": 2.4}, "dipole_moment_D": 0.12, "highest_filled_level_eV": -5.66, "orbital_gap_eV": 5.41, "zero_point_energy_kJ_per_mol": 1151.9, "entropy_at_298_K_J_per_mol_K": 717, "strongest_harmonic_infrared_bands_[cm⁻¹,km/mol]": [[1256, 176], [2938, 201], [2950, 157], [2959, 583], [2996, 122]], "atoms_Å": "Zr 0.000 0.000 0.000; C -2.380 0.762 2.102; C -1.991 -0.688 2.322; N -0.981 -1.154 1.402; C -0.647 -2.534 1.654; H -3.169 1.055 2.795; H -1.531 1.432 2.255; H -2.756 0.924 1.087; H -2.890 -1.319 2.234; H -1.645 -0.812 3.362; H -1.522 -3.192 1.543; H 0.122 -2.886 0.964; H -0.261 -2.682 2.674; C 3.930 -1.613 0.021; C 3.021 -0.665 -0.751; N 1.624 -1.028 -0.728; C 1.327 -2.239 -1.454; H 3.915 -2.618 -0.402; H 4.963 -1.260 -0.003; H 3.615 -1.684 1.064; H 3.121 0.344 -0.340; H 3.375 -0.606 -1.794; H 1.737 -3.141 -0.980; H 0.244 -2.388 -1.530; H 1.716 -2.204 -2.484; C 1.752 0.782 2.604; C 1.340 2.068 1.915; N 0.622 1.849 0.683; C 0.241 3.101 0.078; H 0.883 0.173 2.867; H 2.406 0.181 1.966; H 2.299 0.996 3.523; H 0.727 2.667 2.611; H 2.238 2.677 1.719; H -0.399 3.699 0.745; H -0.317 2.939 -0.846; H 1.117 3.720 -0.165; C -0.566 0.055 -3.960; C -0.683 0.924 -2.715; N -1.288 0.281 -1.569; C -2.672 -0.064 -1.748; H -0.067 0.602 -4.763; H 0.013 -0.844 -3.744; H -1.546 -0.251 -4.329; H -1.237 1.844 -2.967; H 0.328 1.259 -2.438; H -3.076 -0.484 -0.825; H -3.278 0.817 -2.010; H -2.832 -0.811 -2.536"}}, {"species": "ZrH(NEtMe)3", "name": "tris(ethylmethylamido)hydridozirconium", "formula": "C9H25N3Zr", "spin": "singlet", "starts_relaxed": {"by the learned potential": 52, "by DFT, until clearly higher": 2}, "in_PBE0-D3(BJ)": {"bonds_to_the_centre": [{"ligand": "H", "count": 1, "distances_Å": {"Zr–H": 1.903}, "bond_order": 0.78, "relaxed_force_constant_N_per_m": 138, "ligand's_intrinsic_charge_e": -0.39}, {"ligand": "NEtMe", "count": 3, "distances_Å": {"Zr–N": 2.029}, "bond_order": 1.01, "relaxed_force_constant_N_per_m": 296, "ligand's_intrinsic_charge_e": -0.28}], "angles_degrees": {"H–Zr–N": [110], "N–Zr–N": [109]}, "centre's_charge_e": {"intrinsic": 1.23, "Bader": 2.3}, "dipole_moment_D": 1.84, "highest_filled_level_eV": -5.93, "orbital_gap_eV": 5.71, "zero_point_energy_kJ_per_mol": 880.0, "entropy_at_298_K_J_per_mol_K": 588, "strongest_harmonic_infrared_bands_[cm⁻¹,km/mol]": [[560, 286], [1280, 215], [1554, 419], [2955, 431], [3011, 217]], "atoms_Å": "Zr 0.000 0.000 0.000; H 1.139 0.045 1.524; C -0.255 -1.982 -2.987; C 1.006 -1.152 -2.888; N 1.089 -0.403 -1.664; C 2.277 0.416 -1.589; H -1.146 -1.353 -2.930; H -0.282 -2.523 -3.934; H -0.311 -2.710 -2.176; H 1.884 -1.808 -2.988; H 1.055 -0.459 -3.745; H 2.345 1.126 -2.426; H 2.292 1.008 -0.659; H 3.198 -0.182 -1.577; C -0.885 2.269 -2.642; C -1.323 2.709 -1.262; N -0.919 1.795 -0.229; C -1.369 2.200 1.083; H 0.202 2.193 -2.703; H -1.301 1.291 -2.893; H -1.221 2.984 -3.394; H -0.921 3.713 -1.054; H -2.419 2.819 -1.244; H -0.922 3.150 1.404; H -1.080 1.459 1.847; H -2.462 2.305 1.132; C -3.512 -0.469 -0.595; C -2.804 -1.679 -0.026; N -1.410 -1.441 0.233; C -0.728 -2.608 0.744; H -4.562 -0.698 -0.786; H -3.466 0.374 0.096; H -3.056 -0.153 -1.536; H -2.906 -2.525 -0.726; H -3.309 -1.997 0.899; H 0.345 -2.406 0.893; H -1.112 -2.923 1.723; H -0.804 -3.464 0.058"}}, {"species": "MeN=CHMe", "name": "N-methylethanimine", "formula": "C3H7N", "smiles": "CC=NC", "spin": "singlet"}], "run_times": ["search over shapes, conformers and spins, with the learned potential OrbMol-v2, 3 runs (11 to 49 atoms): 27 to 840 s each on 4 vCPUs (AMD EPYC).", "PBE0-D3(BJ) relaxations and vibrations, in the DFT code (49 atoms): 423 s on 32 vCPUs (AMD EPYC).", "single points in four functionals, with PBE0's charges and bond orders, in the DFT code, 2 runs (49 atoms): 166 to 190 s each on 32 vCPUs (AMD EPYC).", "PBE0-D3(BJ) relaxations and vibrations, in the DFT code (38 atoms): 420 s on 16 vCPUs (AMD EPYC).", "single points in four functionals, with PBE0's charges and bond orders, in the DFT code (38 atoms): 177 s on 16 vCPUs (AMD EPYC).", "PBE0-D3(BJ) relaxations and vibrations, in the DFT code (11 atoms): 15 s on 4 vCPUs (AMD EPYC).", "single points in four functionals, with PBE0's charges and bond orders, in the DFT code (11 atoms): 34 s on 4 vCPUs (AMD EPYC).", "PBE0 single points without and with spin–orbit coupling, in the DFT code, 3 runs (38 to 49 atoms): 15 to 27 s each on 16 vCPUs (AMD EPYC).", "PBE0 single points without and with spin–orbit coupling, in the DFT code (11 atoms): 4 s on 4 vCPUs (AMD EPYC).", "search for the saddle point, with the learned potential OrbMol-v2 (49 atoms): 3,734 s on 4 vCPUs (AMD EPYC).", "PBE0-D3(BJ) saddle search and vibrations, in the DFT code (49 atoms): 821 s on 32 vCPUs (AMD EPYC)."]}